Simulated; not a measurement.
{"formula": "LiTb2CuO2Se2", "space_group": "P-4m2", "property": "effective masses", "method": {"name": "r²SCAN without spin–orbit coupling or phonons, as the bare bands' conductivity masses, averaged over each edge's carriers at 300 K", "program": "Our DFT code and BoltzTraP2 26.3.1", "known_error": "We have no test with 4f electrons in the core, and in our tests against HSE06 with spin–orbit coupling, r²SCAN's mean masses were 8% off for the electrons of 12 semiconductors and 13% off for the holes of nine, which were mostly too light."}, "notes": ["A carrier's mass is the harmonic mean over directions.", "The distance to the next band is the least at one k-point, among the states within 0.1 eV of the edge.", "Real 4f levels, which are left out, can lie within the gap, and then take the place of a band edge.", "The remaining notes are on the crystal's structure and ground state.", "Tb is calculated as trivalent, with its 4f electrons held in the core, so their moment and levels are left out. Its PAW file is pslibrary's, regenerated with an added f projector that was set by agreement with VASP.", "Tb's filled 4f level can really lie above the anions' bands, and narrow the gap greatly.", "r²SCAN puts Cu's and Ag's filled d levels too high, so such a compound's gap is typically 0.6 to 1.1 eV too narrow, and can close."], "structure": {"cell": {"a": 3.9, "c": 8.727}, "sites": [["Li", "1a", 0, 0, 0], ["Tb", "2g", 0, 0.5, 0.3717], ["Cu", "1b", 0.5, 0.5, 0], ["O", "1c", 0.5, 0.5, 0.5], ["O", "1d", 0, 0, 0.5], ["Se", "2g", 0, 0.5, 0.8226]], "relaxed_in": "r²SCAN", "starting_structure": "a calculated one from the Open Quantum Materials Database"}, "values": {"electron_mass_mₑ": 0.47, "electron_masses_by_direction_mₑ": {"in the ab plane": 0.36, "along c": 1.1}, "electron_density_of_states_mass_mₑ": 0.61, "effective_density_of_conduction_states_at_300_K_per_cm3": 1.2e+19, "conduction_bottom_at": "Γ", "distance_to_the_next_conduction_band_eV": 0.05, "hole_mass_mₑ": 1.0, "hole_masses_by_direction_mₑ": {"in the ab plane": 0.73, "along c": 4.1}, "hole_density_of_states_mass_mₑ": 2.9, "effective_density_of_valence_states_at_300_K_per_cm3": 1.2e+20, "valence_top_at": "Γ", "distance_to_the_next_valence_band_eV": 0.0}, "ground_state": {"method": "r²SCAN", "program": "our DFT code", "energy_above_hull_meV_per_atom": 4, "magnetic_order_without_4f_moments": "none"}, "notes_on_the_results": {"notes": ["Two bands meet at the valence top, to within 5 meV."]}, "run_times": {"this_property": ["Our DFT code, r²SCAN single point with band energies, 3 runs (8 atoms, 64 k-points): from 12 s (bands at 1 k-point) to 59 s (bands at 211 k-points) on 4 vCPUs (Intel Xeon), summing to 87 s.", "Our DFT code, r²SCAN single point with band energies, 4 runs (8 atoms, 64 k-points): from 6 s (bands at 252 k-points) to 9 s (bands at 253 k-points) on 16 vCPUs, summing to 27 s.", "BoltzTraP2, band interpolation and Boltzmann transport (8 atoms, 5 bands, 734 irreducible k-points): 19 s on 4 vCPUs (AMD EPYC).", "Together these used 14 vCPU-minutes."]}}